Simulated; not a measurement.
{"material": "amorphous In₅₃Ge₂₈Ga₁₉ oxide", "nominal_atomic_percent": {"Ga": 7.2, "Ge": 10.61, "In": 20.08, "O": 62.12}, "how_its_cells_were_made": "The learned potential PET-MAD-S 1.6 cooled 6 melts of about 102 atoms (starting temperature 3200 to 3900 K) at 70 to 85 K/ps, with its pressure corrected to DFT's, to 45% of their starting temperature, and then to 300 K in a few ps. VASP, in r²SCAN+rVV10 without spin, then relaxed each glass's atoms and volume at 0 K. Springs kept the hot anions from pairing. So fast a quench leaves more disorder than a real glass has, and the composition may really crystallise or unmix.", "cell": "Number 6 of 6. One cell's values scatter about the glass's.", "atoms_in_the_cell": {"Ga": 7, "Ge": 11, "In": 19, "O": 61}, "structure": {"method": "A learned potential's quench, last relaxed in r²SCAN+rVV10 by our DFT code.", "cubic_cell_side_angstrom": 10.785, "positions_angstrom": {"Ga": [[1.12, 2.03, 4.05], [10.78, 6.0, 4.34], [6.35, 4.45, 8.97], [2.2, 4.49, 5.15], [9.97, 3.97, 6.82], [9.99, 0.6, 6.65], [10.49, 3.77, 1.65]], "Ge": [[4.55, 10.46, 8.22], [10.14, 8.87, 4.77], [7.18, 9.39, 7.36], [0.45, 0.66, 1.33], [2.65, 3.91, 1.7], [7.98, 5.66, 3.09], [5.8, 0.86, 3.1], [2.76, 8.11, 6.84], [4.34, 5.24, 7.0], [0.69, 7.68, 10.5], [3.58, 6.4, 0.27]], "In": [[4.02, 2.18, 6.1], [9.03, 8.74, 1.97], [2.58, 7.99, 3.46], [7.21, 1.98, 7.34], [3.31, 0.33, 1.31], [10.36, 7.79, 7.76], [5.59, 8.38, 2.15], [7.71, 6.43, 6.39], [1.75, 4.46, 8.98], [4.19, 2.41, 9.7], [6.86, 7.68, 10.0], [9.65, 2.13, 9.6], [5.13, 8.74, 5.16], [6.55, 0.08, 10.47], [9.31, 5.25, 9.58], [7.25, 3.06, 0.94], [9.1, 0.96, 3.56], [1.8, 0.27, 8.98], [5.93, 3.73, 4.2]], "O": [[5.46, 0.73, 1.36], [10.32, 9.47, 6.4], [10.31, 2.62, 3.09], [0.22, 4.5, 5.42], [9.14, 2.37, 6.44], [3.92, 0.15, 9.95], [10.58, 3.75, 8.59], [1.81, 6.14, 4.15], [0.58, 8.9, 9.25], [8.78, 9.64, 3.95], [4.71, 7.35, 3.7], [9.96, 7.58, 0.58], [2.08, 2.57, 5.56], [6.82, 4.49, 2.41], [3.74, 5.29, 1.64], [3.36, 2.48, 0.98], [8.16, 0.06, 7.24], [6.09, 2.3, 5.72], [4.76, 3.63, 7.91], [0.44, 8.49, 3.44], [2.16, 7.43, 0.66], [7.04, 8.3, 5.95], [3.36, 0.76, 7.42], [5.7, 3.59, 10.49], [1.6, 0.82, 2.67], [3.66, 9.33, 2.24], [4.18, 7.05, 6.68], [5.81, 1.12, 8.72], [9.09, 4.01, 0.47], [9.59, 7.19, 5.14], [9.72, 5.37, 2.87], [3.44, 5.57, 9.55], [3.21, 9.14, 8.22], [6.09, 5.65, 7.51], [3.01, 9.04, 5.33], [7.58, 7.26, 2.58], [6.09, 9.34, 8.93], [9.3, 5.68, 7.42], [0.39, 6.26, 9.42], [2.22, 2.45, 9.2], [1.5, 10.54, 0.27], [9.72, 10.72, 1.75], [7.3, 1.85, 3.0], [10.69, 0.75, 4.91], [5.55, 10.15, 6.71], [5.03, 7.4, 0.31], [8.06, 1.41, 10.72], [1.2, 4.52, 0.85], [10.67, 0.79, 8.34], [2.09, 3.61, 3.32], [1.27, 7.31, 6.75], [7.36, 5.77, 9.97], [4.6, 1.98, 3.69], [7.19, 9.12, 0.75], [2.55, 4.9, 7.04], [7.9, 3.44, 8.66], [7.48, 5.18, 4.74], [0.11, 2.13, 0.49], [4.29, 4.48, 5.3], [8.25, 8.14, 8.26], [6.04, 10.03, 3.65]]}}, "density": {"method": "The volume that VASP's r²SCAN+rVV10 gave after the learned potential's quench.", "known_error": "It was 4% from the measured density (root mean square) in 45 oxide glasses and dense films.", "g_per_cm3": 5.88}, "thermal_conductivity": {"method": "Calculated by the harmonic theory of Allen and Feldman, in r²SCAN+rVV10 without spin, by our plane-wave PAW DFT code. That relaxed the cell's atoms again at its volume, to 0.003 eV/Å, and found its force constants by perturbation theory, at 500 eV and Γ. They were interpolated to 4×4×4 wavevectors, with the long-ranged forces of the Born charges. A mode's diffusivity sums its couplings to the others by the heat flux, and we gave that sum's delta function a Gaussian's standard deviation of 1.1 meV, which is four spacings of the lower half of the modes. The modes have Bose–Einstein statistics, and the structure is frozen at every temperature. Anharmonicity, the long free paths of sound waves, any electrons' heat and a film's interfaces are left out.", "known_error": "It usually reads low, and it failed its check on films. For about 55 bulk oxide glasses at room temperature, it gave a median 0.8 of the measured value, and 0.65 to 1.1 for eight in ten. About a quarter of those were measured as diffusivities, which we multiplied by our own heat capacities. For 19 oxide and nitride films the median was 0.8 too, but that range was 0.5 to 1.6, and it predicted the changes between one laboratory's films no better than assuming none. In–Zn and In–Ga–Zn oxides read 0.45 to 0.75, and no oxide of Hf or Zr could be checked. Other temperatures are nearly unchecked, and the cold values can be much lower still, as Si₃N₄'s was at 100 K.", "at_300_k_w_per_m_k": 0.689, "along_x_y_and_z_at_300_k_w_per_m_k": [0.74, 0.688, 0.638], "by_temperature_w_per_m_k": {"100 K": 0.394, "150 K": 0.513, "200 K": 0.594, "250 K": 0.65, "300 K": 0.689, "400 K": 0.737, "500 K": 0.764, "600 K": 0.78}}, "dielectric_response": {"method": "Perturbation theory in r²SCAN+rVV10 by our DFT code, on a shifted 2×2×2 mesh, with the ions' part from the harmonic modes at Γ. One soft mode can dominate that part in a cell.", "known_error": "These weren't themselves checked against measurements. In 356 oxide cells both constants were a median 2% above those of a method in VASP, whose static constant erred by about 25% against measured oxides. That one was 1.6 to 1.8 times too high for five of nine films with much La or Zr, and only 0.4 to 0.6 of the four highest measured constants, those of Nb₂O₅, SrTa₂O₆, LaLuO₃ and a bismuth borate.", "electronic_dielectric_constant": 3.87, "static_dielectric_constant": 13.6, "mean_born_charges_e": {"Ga": 3.06, "Ge": 3.41, "In": 3.28, "O": -1.99}}, "run_times": ["r²SCAN+rVV10 relaxation, perturbation theory with a field and Allen–Feldman sums in our DFT code (98 atoms): 529 s on 16 vCPUs (AMD EPYC)."]}